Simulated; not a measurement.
{"formula": "Y3InO6", "space_group": "Cmc2_1", "property": "large polarons", "method": {"name": "r²SCAN, by Fröhlich's model and Feynman's solution of it, from the band masses, the Born charges and the vibrations at Γ", "program": "dft", "known_error": "In our tests on six simple semiconductors and halides, the electrons' coupling lay within 20% of the value that follows from measurements in five (listed by Devreese, arXiv:cond-mat/0004497) and was half of it in CuCl (whose measured phonon we took from memory), and holes, edges of d or f bands and compounds of Pb, Bi or Po weren't tested."}, "notes": ["Spin–orbit coupling is left out. Where an edge is made of the levels of In, other than s levels, it can change that carrier's mass severalfold, and the other values change with the mass.", "Masses are in electron masses, at the polar phonons' energy from each band edge, and α is the Fröhlich coupling. The model leaves out short-range forces, which can trap a carrier whatever its α.", "Here k is in the reciprocal vectors of the cell that is given.", "The remaining notes are on the crystal's structure and ground state.", "The gap in r²SCAN is typically 20 to 30% too narrow, by our tests."], "structure": {"cell": {"a": 8.9, "b": 11.124, "c": 5.56}, "sites": [["Y", "4a", 0, 0.1009, 0], ["Y", "8b", 0.1969, 0.3927, 0.0539], ["In", "4a", 0, 0.3209, 0.5692], ["O", "4a", 0, 0.2806, 0.2146], ["O", "4a", 0, 0.4756, 0.7862], ["O", "8b", 0.1608, 0.0187, 0.2756], ["O", "8b", 0.1637, 0.2349, 0.7743]], "relaxed_in": "r²SCAN", "starting_structure": "a calculated one from the Alexandria database"}, "values": {"electron_frohlich_coupling": 1.91, "electron_polaron_binding_meV": 122, "electron_polaron_mass_m_e": 0.73, "hole_frohlich_coupling": 5.63, "hole_polaron_binding_meV": null, "hole_polaron_mass_m_e": null, "mean_longitudinal_polar_phonon_meV": 62}, "ground_state": {"method": "r²SCAN", "program": "dft", "energy_above_hull_meV_per_atom": 57, "magnetic_order": "none"}, "notes_on_the_results": {"notes": ["ε∞ is 4.12 and ε₀ is 15.8, and 1/ε∞ − 1/ε₀, as a mean over directions, is 0.179. The longitudinal polar modes that screen most lie between 49 and 80 meV.", "Electrons, at Γ: the conductivity mass is 0.50, and α uses ⟨√m⟩² = 0.49. Summed over the polar modes, α is 1.91, and with a mean phonon of 62 meV the length √(ħ/2mω) is 11.1 Å. The polaron is bound by 122 meV, and its mass is 0.73.", "Holes, at a point near k = (0.08, 0.67, 0): the conductivity mass is 2.9, and α uses ⟨√m⟩² = 4.4. Summed over the polar modes, α is 5.63, and with a mean phonon of 64 meV the length √(ħ/2mω) is 3.7 Å. The polaron is bound by 396 meV, and its mass is 33. With the band's anisotropy, the coupling adds to the polaron's mass, to first order, as α = 8.45 would in a round band. By direction and band, the masses run from about 1.1 to 26 or more, so one mass stands for them only roughly. The polaron's binding and mass count as no value, since so strongly coupled a carrier may well trap itself and hop, which a large polaron's model doesn't describe.", "Each band within 0.12 eV of an edge is calculated out to 0.4 Å⁻¹ from it, and interpolated smoothly between the calculated directions. The conductivity mass is from the carriers' mean squared speed in those bands, by Boltzmann's weights. Their kT is set to two fifths of the phonons' energy, so that a parabolic band's current would be carried at that energy.", "For the coupling and the range of masses, a band is taken as a parabola in each direction, which understates α and the polaron's mass where it flattens further out. Where it doesn't reach the phonons' energy, the parabola is fitted where it comes nearest to that, and is rough. In the coupling, a split-off band counts by its Boltzmann factor at 300 K, or is left out if it's over 0.04 eV away and flat in some direction. A polaron's mass is the conductivity mass times the factor that Feynman's whole solution gives for the ellipsoid that best fits its band.", "The remaining notes are on the crystal's structure and ground state.", "Another structure of this formula, one built by analogy in space group R-3, lies 49 meV per atom below the crystal."]}, "run_times": {"this_property": ["r²SCAN DFPT Γ-point phonons, permittivity and Born charges with their ground state (20 atoms, 36 k-points, further k-points of its own for the field's response): 59 s on 16 vCPUs (AMD EPYC).", "r²SCAN single point with band energies, 2 runs (20 atoms, 36 k-points): 17 s (bands at 56 k-points) and 32 s (bands at 197 k-points) on 16 vCPUs (AMD EPYC).", "r²SCAN single point with band energies, 4 runs (20 atoms, 36 k-points): from 13 s (bands at 1 k-point) to 16 s (bands at 6 k-points) on 4 vCPUs (AMD EPYC), summing to 59 s.", "Together these used 33 vCPU-minutes."]}}